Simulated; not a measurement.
{"formula": "Zr2Mn3", "space_group": "Fdd2", "property": "relaxed structure and formation energy", "method": {"name": "r²SCAN", "program": "dft", "known_error": "On magnetic metals in our tests, it missed measured formation enthalpies by 0.08 eV per atom and volumes by 2% on average. Its competing phases and elements may have used any of our builds. Put on one zero, their energies agreed within 0.13 meV per atom in nine of ten, but about one magnetic run in fifty ended in another state."}, "notes": ["A learned potential took the relaxation's first steps, and DFT finished it. No distortion of lower symmetry was looked for, except any that an order of spins or orbitals brings, so the crystal may be unstable against one.", "The hull is built from a list of measured and predicted phases of these elements, in the same method. Most of those were relaxed by a learned potential and then loosely by DFT, which in a few left the potential's cell as it was.", "In our tests the cohesive energies of 22 transition metals missed by 0.4 eV per atom on average, and a compound carries its elements' errors in proportion.", "The states at the Fermi level are averaged over about 0.1 eV.", "A label such as Mn1 counts that element's sites, in the structure's order.", "The formation energy is relative to ω-Zr (lower in r²SCAN than its usual form) and antiferromagnetic δ-Mn (lower in r²SCAN than its usual form).", "Our list of phases has no other structure of this formula, so none was compared.", "r²SCAN can give a metal moments that are too large, or that the real one lacks, and can choose the wrong order.", "r²SCAN's large moments on Mn made several metals' volumes over 5% too large in our tests."], "caution": "Some of these results are doubtful; see the notes after them.", "values": {"formation_energy_eV_per_atom": -0.046, "energy_above_hull_meV_per_atom": 108, "cohesive_energy_eV_per_atom": 4.26, "band_gap_eV": 0.0, "states_at_fermi_level_per_eV_per_atom": 0.77, "unenhanced_sommerfeld_coefficient_mJ_per_K2_per_mol_of_atoms": 1.82, "density_g_per_cm3": 6.4, "volume_Å3_per_atom": 18.01, "magnetic_order": "ferrimagnetic", "kind_of_order_is_decided_in_this_method": true, "net_moment_μB_per_formula_unit": 8.15, "dimensions_of_bonding": 3, "is_polar": true, "nearest_neighbours_Å": {"Mn–Mn": 2.59, "Zr–Mn": 2.84}, "neighbours": {"Zr": "9 Mn at 2.84 to 3.25 Å and 4 Zr (2 at 3.38 and 2 at 3.40 Å)", "Mn1": "4 Mn (2 at 2.59 and 2 at 2.64 Å) and 6 Zr (2 at 2.84, 2 at 2.88 and 2 at 3.25 Å)", "Mn2": "4 Mn (1 at 2.59, 1 at 2.64 and 2 at 2.78 Å) and 6 Zr at 2.87 to 2.96 Å"}, "lowest_mixture_of_other_formulas": [{"formula": "ZrMn2", "space_group": "P6_3/mmc", "share_of_atoms": 0.9, "formation_energy_eV_per_atom": -0.171, "structure_is_from": "the Materials Project"}, {"formula": "Zr", "share_of_atoms": 0.1}], "energy_above_that_mixture_meV_per_atom": 108}, "structure": {"cell": {"a": 9.647, "b": 13.755, "c": 5.43}, "sites": [["Zr", "16b", 0.0723, 0.1953, 0], ["Mn", "8a", 0, 0, 0.1424], ["Mn", "16b", 0.0717, 0.1163, 0.5076]], "relaxed_in": "r²SCAN", "before_relaxation": {"source": "a calculated one from the Alexandria database", "space_group": "Fdd2", "cell": {"a": 9.274, "b": 13.043, "c": 5.328}, "sites": [["Zr", "16b", 0.0852, 0.1997, 0], ["Mn", "8a", 0, 0, 0.2396], ["Mn", "16b", 0.0835, 0.1248, 0.4938]]}}, "notes_on_the_results": {"notes": ["The crystal's relaxation moved far from the starting structure."]}, "run_times": {"relaxation_and_ground_state": ["The learned potential PET-OMat, first guess at the structure, which DFT may not use (10 atoms): 11 s on 4 vCPUs (Intel Xeon).", "r²SCAN single point, 2 runs (10 atoms, spin-polarised): 43 s (240 k-points, light settings) and 2.2 min (75 k-points) on 4 vCPUs.", "r²SCAN relaxation, 15 runs (spin-polarised): from 18 s (10 atoms, 240 k-points, 7 steps) to 2.2 min (10 atoms, 245 k-points, 8 steps) on 16 vCPUs, summing to 14 min.", "r²SCAN single point, 27 runs (spin-polarised): from 10 s (10 atoms, 245 k-points, light settings) to 2.9 min (20 atoms, 270 k-points) on 16 vCPUs, summing to 14 min.", "r²SCAN single point, 5 runs (10 atoms, spin-polarised): from 19 s (240 k-points, light settings) to 51 s (245 k-points, light settings) on 4 vCPUs, summing to 3.4 min.", "r²SCAN single point with band energies (10 atoms, 500 k-points, bands at 218 k-points, spin-polarised): 30 s on 16 vCPUs (AMD EPYC).", "Together these used 8.2 vCPU-hours."]}}